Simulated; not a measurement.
{"formula": "Cs6AlSb3", "space_group": "P2_1/m", "property": "lattice thermal conductivity", "of": {"temperature_K": 600}, "method": {"name": "the phonons' Boltzmann equation with three-phonon, four-phonon and isotope scattering, and wave-like tunnelling between branches, on forces from r²SCAN+rVV10", "program": "The DFT code, phono3py 4.13 and FourPhonon 1.3, with our own scripts for the force constants", "known_error": "In our tests near 300 K, some in PBEsol, crystals that were too anharmonic for this method or had imaginary modes came out at 0.3 to 4 times the measured value."}, "notes": ["An element's sites are numbered in the order in which the structure lists them.", "Wavevectors q are in the reciprocal axes of the conventional cell.", "The values leave out spin–orbit coupling.", "The remaining notes are on the crystal's structure and ground state.", "Without spin–orbit coupling, a narrow gap in r²SCAN+rVV10 of a compound of Sb, Te, Hg or Tl can be too wide as well as too narrow."], "caution": "Some of these results are doubtful; see the notes after them.", "structure": {"cell": {"a": 10.8, "b": 6.486, "c": 12.664, "beta": 101.09}, "sites": [["Cs", "2e", 0.0429, 0.25, 0.0776], ["Cs", "2e", 0.0516, 0.25, 0.4462], ["Cs", "2e", 0.37, 0.25, 0.9823], ["Cs", "2e", 0.3821, 0.25, 0.3262], ["Cs", "2e", 0.3998, 0.25, 0.6348], ["Cs", "2e", 0.7414, 0.25, 0.215], ["Al", "2e", 0.826, 0.25, 0.7209], ["Sb", "2e", 0.0728, 0.25, 0.7678], ["Sb", "2e", 0.6902, 0.25, 0.8762], ["Sb", "2e", 0.7125, 0.25, 0.5182]], "relaxed_in": "r²SCAN+rVV10", "starting_structure": "a measured one from the Crystallography Open Database"}, "values": {"conductivity_W_per_m_K": null}, "ground_state": {"method": "r²SCAN+rVV10", "program": "dft", "energy_above_hull_meV_per_atom": 0, "magnetic_order": "none"}, "notes_on_the_results": {"notes": ["The conductivity isn't settled, since in displacements as large as thermal motion's at 600 K the cubic forces are 35.9% of the harmonic ones, and we trust force constants of the lattice at rest only up to 30%. The fitted force constants give no imaginary phonon.", "Its phonons' widths are on average 8.9% of their frequencies, where we trust this perturbation theory only up to 8%. Without four-phonon scattering, whose calculated rates are unsure once they are so high, the mean width would be 5.7%. The solution itself came to 0.24 W/(m K), as a mean over directions. That and the figures below may be far off, and count as no values. In our tests, crystals that were too anharmonic mostly came out at 0.4 to 0.9 times their measured conductivities, but CuI at 4 times. The force constants were fitted to the forces in 70 randomly displaced supercells, with Born charges found by perturbation theory with r²SCAN.", "By direction, the solution came to 0.23 W/(m K) along a, 0.26 along b and 0.23 along c.", "The heat capacity is 0.95 MJ/(m³ K). In displacements as large as classical thermal motion's, the cubic forces are 36% of the harmonic ones. The strongest bonds set that figure, which says little of a loosely held atom. Over all the modes, most of which carry little heat, the phonons' widths are on average 8.9% of their frequencies, and would be 5.7% without four-phonon scattering. Four-phonon collisions make 20% of the scattering of those that carry the heat.", "Half of the heat is carried by phonons below 18 cm⁻¹, and nine tenths below 56, in a spectrum that reaches 326 and whose widest gap runs from 182 to 290. Half is carried by free paths of over 6.5 nm, in modes that hold 0.70% of the heat capacity. Half is carried by phonons that are faster than 1.2 km/s, and half by those that live longer than 5.0 ps. These medians follow whichever modes still carry the heat, so more scattering can raise them.", "By frequency, in steps of 10 cm⁻¹ from zero, the shares of the heat are 16, 40, 21, 6, 5, 4, 2 and 1%, with 4% above 80. By branch, counted from the lowest at each wavevector, the first 6 carry 22, 26, 24, 3, 3 and 2%, and the other 54 together 21%.", "These are the 8 modes with the largest shares of the heat on this mesh of 385 wavevectors, each with its number of equivalent wavevectors, its frequency, speed and lifetime, and their joint share: branch 3 at q = (0, 1/11, 0), ×2, 12 cm⁻¹, 2.5 km/s, 12 ps, 2.6%; branch 3 at q = (1/7, 1/11, 0), ×4, 15 cm⁻¹, 2.2 km/s, 8.7 ps, 2.5%; branch 3 at q = (0, 1/11, 1/5), ×4, 17 cm⁻¹, 2.3 km/s, 7.0 ps, 2.4%; branch 3 at q = (0, 0, 1/5), ×2, 13 cm⁻¹, 2.3 km/s, 9.6 ps, 2.1%; branch 2 at q = (0, 1/11, 0), ×2, 7 cm⁻¹, 1.5 km/s, 27 ps, 2.0%; branch 3 at q = (1/7, 0, 0), ×2, 10 cm⁻¹, 2.3 km/s, 12 ps, 2.0%; branch 2 at q = (0, 0, 1/5), ×2, 9 cm⁻¹, 1.6 km/s, 19 ps, 1.9%; branch 3 at q = (1/7, 1/11, −1/5), ×4, 19 cm⁻¹, 2.3 km/s, 6.1 ps, 1.9%. The modes nearest Γ also stand for the longer waves that the mesh misses, so their shares, and those of the lowest frequencies, depend on the mesh. The four-phonon rates are sampled at random, so the lifetime and share of a mode that is scattered mostly that way can be far off.", "It would be 41% higher without four-phonon scattering, the same with one isotope of each element, and the same by relaxation times. The rise without four-phonon scattering is more than those collisions' share suggests, partly since it rests on modes with little other scattering, which are sampled coarsely. Tunnelling between modes gives 47% of it, or 0.11 W/(m K), which is left out of the shares of the heat above. Our own correction for the longest sound waves, which phono3py's mesh samples poorly, gives 8% of the conductivity. In grains of 100 nm, whose walls scatter every phonon, it is 0.23 W/(m K), or 96% as much. That includes 0.11 W/(m K) of tunnelling, which was calculated again with the walls' scattering added to the modes' widths. Of the heat in those grains, tunnelling aside, half is carried below 19 cm⁻¹ and nine tenths below 58, and the lowest three branches carry 69%. With tunnelling, the conductivity within such a grain is 0.22 W/(m K) along a, 0.25 along b and 0.21 along c. Tunnelling isn't calculated again for the mean values without four-phonon scattering and with one isotope of each element, but is held at 0.11 W/(m K).", "By the fitted force constants, the lowest optical mode at Γ is 27 cm⁻¹, moving the atoms mostly along b, with 60% of its kinetic energy on Cs (38% on Cs6 and 18% on Cs3) and 40% on Sb (21% on Sb1 and 17% on Sb2); and the lowest mode of the waves that double the cell, at q = (0, 0, 1/2), is 18 cm⁻¹, moving the atoms mostly along b, with 67% of its kinetic energy on Cs (22% on Cs3 and 21% on Cs1) and 32% on Sb (16% on Sb2 and 15% on Sb1). Under 40 cm⁻¹ the fit can be off by tens of cm⁻¹, and can hide a weak instability. A mode can be low because its atoms are heavy, so these shares needn't show which atom is held most loosely.", "At 600 K its phonons are strongly damped. Heat then also shifts their frequencies, which is left out, and can change the value by a third or more.", "A separate calculation of its harmonic spectrum, by frozen waves, found no imaginary mode at its own wavevectors."]}, "run_times": {"this_property": ["Drawing of randomly displaced supercells: 1 s on 4 vCPUs (AMD EPYC).", "r²SCAN+rVV10 single point, 74 runs: from 9 s (60 atoms, 3 k-points) to 2.2 min (100 atoms, 2×2×2 k-mesh) on 16 vCPUs, summing to 35 min.", "r²SCAN DFPT permittivity and Born charges with their ground state (20 atoms, 32 k-points, further k-points of its own for the field's response): 2.5 min on 16 vCPUs (AMD EPYC).", "phono3py and FourPhonon, phonon Boltzmann transport with three-phonon scattering and randomly sampled four-phonon processes, after a fit of force constants to given forces (20 atoms, 385 three-phonon q-points): 6.9 min on 16 vCPUs (Intel Xeon).", "Together these used 12 vCPU-hours."]}}